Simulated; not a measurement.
{"formula": "Mo3S7Cl4", "space_group": "P2_1/c", "property": "effective masses", "method": {"name": "r²SCAN+rVV10 without spin–orbit coupling or phonons, as the bare bands' conductivity masses, averaged over each edge's carriers at 300 K", "program": "The DFT code and BoltzTraP2 26.3.1", "known_error": "We have no test on bands as narrow as its holes', whose masses depend strongly on the functional, and whose real carriers often hop as small polarons, while in our tests the electrons' masses of 12 semiconductors were 8% off HSE06's."}, "notes": ["A carrier's mass is the harmonic mean over directions.", "The distance to the next band is the least at one k-point, among the states within 0.1 eV of the edge.", "A density-of-states mass gives the effective density of states at 300 K, and can lie under the conductivity mass where a band isn't parabolic.", "Values are capped at 50 mₑ. A heavier mass is only rough, and the interpolation's noise can make it far too light.", "The remaining notes are on the crystal's structure and ground state.", "The gap in r²SCAN+rVV10 is typically 20 to 30% too narrow, by our tests."], "structure": {"cell": {"a": 9.395, "b": 12.113, "c": 13.901, "beta": 123.32}, "sites": [["Mo", "4e", 0.0981, 0.1626, 0.2755], ["Mo", "4e", 0.1413, 0.1163, 0.7818], ["Mo", "4e", 0.3799, 0.2472, 0.2927], ["S", "4e", 0.0914, 0.2158, 0.9083], ["S", "4e", 0.096, 0.2321, 0.6331], ["S", "4e", 0.1226, 0.7047, 0.7528], ["S", "4e", 0.3193, 0.0456, 0.2783], ["S", "4e", 0.3848, 0.1212, 0.4273], ["S", "4e", 0.3997, 0.047, 0.7925], ["S", "4e", 0.436, 0.1193, 0.9356], ["Cl", "4e", 0.0301, 0.0164, 0.3766], ["Cl", "4e", 0.1256, 0.5513, 0.3888], ["Cl", "4e", 0.3121, 0.7154, 0.0931], ["Cl", "4e", 0.4343, 0.2383, 0.1367]], "relaxed_in": "r²SCAN+rVV10", "starting_structure": "a measured one from the Crystallography Open Database"}, "values": {"electron_mass_mₑ": 1.7, "electron_masses_by_direction_mₑ": {"along c": 0.75, "along b": 2.7, "normal to the bc plane": 26}, "electron_density_of_states_mass_mₑ": 3.9, "effective_density_of_conduction_states_at_300_K_per_cm3": 1.9e+20, "conduction_bottom_at": "Γ", "distance_to_the_next_conduction_band_eV": 0.0, "hole_mass_mₑ": 20, "hole_masses_by_direction_mₑ": {"along b": 13, "at 14° from a": 19, "at 14° from the normal to the ab plane": "over 50"}, "hole_density_of_states_mass_mₑ": 14, "effective_density_of_valence_states_at_300_K_per_cm3": 1.3e+21, "valence_top_at": "Γ", "distance_to_the_next_valence_band_eV": 0.0}, "ground_state": {"method": "r²SCAN+rVV10", "program": "dft", "energy_above_hull_meV_per_atom": 0, "magnetic_order": "none"}, "notes_on_the_results": {"notes": ["Holes, whose edge lies at Γ: 13.0 mₑ along b, 18.9 at 14° from a and 51 at 14° from the normal to the ab plane, with a harmonic mean of 20.0. Their density-of-states mass, with all bands and valleys, is 13.8 mₑ. At the edge's own wavevector, the next band lies 0.04 eV lower. Among the states within 0.1 eV of the edge, that vertical distance falls to zero."]}, "run_times": {"this_property": ["r²SCAN+rVV10 single point with band energies, 7 runs (56 atoms, 8 k-points): from 15 s (bands at 2 k-points) to 5.5 min (bands at 320 k-points) on 16 vCPUs (AMD EPYC), summing to 19 min.", "BoltzTraP2, band interpolation and Boltzmann transport (56 atoms, 16 bands, 533 irreducible k-points): 6 s on 4 vCPUs (AMD EPYC).", "Together these used 5.0 vCPU-hours."]}}